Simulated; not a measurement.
{"formula": "PtTeSe", "space_group": "P3m1", "property": "plasma frequency and Fermi velocity", "method": {"name": "r²SCAN+rVV10", "program": "The DFT code and BoltzTraP2 26.3.1", "known_error": "In our tests on 28 metals, its plasma frequencies missed the measured ones by 13% in the median and were mostly too high, most of all in the magnets Fe and FeSn, at 1.7 and 2.6 times the measured."}, "notes": ["BoltzTraP2 interpolated the bands from 885 irreducible k-points. The sums over the Fermi surface are at 300 K, without spin–orbit coupling. The plasma frequency is Drude's, unscreened. All electrons are taken to have one mean free path λ, which isn't calculated. Correlations that make electrons heavier are left out."], "structure": {"cell": {"a": 3.905, "c": 5.142}, "sites": [["Pt", "1a", 0, 0, 0], ["Te", "1b", "1/3", "2/3", 0.2698], ["Se", "1c", "2/3", "1/3", 0.7543]], "relaxed_in": "r²SCAN+rVV10", "starting_structure": "a calculated one from the Materials Project"}, "values": {"plasma_frequency_eV": 3.16, "rms_fermi_velocity_1e5_m_per_s": 5.31, "resistivity_times_mean_free_path_1e-16_ohm_m2": 27.8, "lowest_plasma_frequency_eV": 3.12, "highest_plasma_frequency_eV": 3.19, "resistivity_times_mean_free_path_along_best_axis_1e-16_ohm_m2": 27.0, "resistivity_times_mean_free_path_along_worst_axis_1e-16_ohm_m2": 28.2}, "ground_state": {"method": "r²SCAN+rVV10", "program": "dft", "energy_above_hull_meV_per_atom": 14, "magnetic_order": "none"}, "notes_on_the_results": {"notes": ["The plasma frequency is 3.19 eV in the ab plane and 3.12 along c, with a root mean square of 3.16. On their own k-mesh, these sums have 0.31 states per eV and atom at the Fermi level.", "The resistivity times λ is 28.2 × 10⁻¹⁶ Ω m² in the ab plane and 27.0 along c, with a harmonic mean of 27.8."]}, "run_times": {"this_property": ["r²SCAN+rVV10 single point with band energies, 4 runs (3 atoms, 800 k-points): from 13 s (bands at 131 k-points) to 17 s (bands at 320 k-points) on 4 vCPUs (AMD EPYC), summing to 61 s.", "r²SCAN+rVV10 single point with band energies (3 atoms, 800 k-points, bands at 885 k-points): 10 s on 16 vCPUs (AMD EPYC).", "BoltzTraP2, band interpolation and Boltzmann transport, 3 runs (3 atoms, 3 bands): from 8 s (131 irreducible k-points) to 12 s (375 irreducible k-points) on 4 vCPUs (AMD EPYC), summing to 31 s.", "Together these used 8.8 vCPU-minutes."]}}